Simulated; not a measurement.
{"material": "amorphous C₆₂Si₃₈ at 2.324 g/cm³", "nominal_atomic_percent": {"C": 62.0, "Si": 38.0}, "how_its_cells_were_made": "Learned potentials (NEPs) cooled 6 melts of about 100 atoms (starting temperature 3500 to 4100 K) at 8.1 to 36 K/ps, at the stated density. Of several coolings of each, the amorphous one of lowest energy was annealed by the learned potential PET-MAD. The amorphous ones were 2 from NEP89 and 3 from the NEP fitted to PBEsol. VASP, in r²SCAN+rVV10 without spin, then relaxed each glass's atoms at 0 K. Springs hindered gas molecules from forming while it was hot. The density is an input. So fast a quench leaves far more dangling bonds than a real film has, and the composition may really crystallise or unmix.", "remarks": ["Some of these results are doubtful; see the notes after them."], "cell": "Number 1 of 5. One cell's values scatter about the glass's.", "atoms_in_the_cell": {"C": 62, "Si": 38}, "structure": {"method": "A learned potential's quench, last relaxed in r²SCAN+rVV10 by our DFT code.", "cubic_cell_side_angstrom": 10.899, "positions_angstrom": {"C": [[5.7, 9.07, 2.52], [4.58, 8.05, 4.96], [3.02, 3.07, 0.67], [7.5, 9.22, 5.21], [9.55, 8.36, 8.52], [0.34, 8.55, 5.47], [0.87, 9.87, 5.4], [8.12, 4.82, 2.05], [3.83, 1.83, 4.83], [1.62, 4.77, 4.23], [2.07, 6.19, 6.89], [0.18, 4.02, 1.47], [2.53, 5.82, 0.18], [0.77, 5.96, 4.17], [0.66, 4.64, 9.2], [6.4, 3.17, 3.71], [7.27, 5.98, 4.45], [9.84, 8.3, 5.51], [7.86, 7.87, 0.05], [6.1, 10.13, 9.53], [8.38, 4.93, 9.73], [0.06, 0.09, 5.65], [9.4, 4.22, 7.25], [10.5, 6.47, 0.63], [3.85, 4.34, 2.71], [8.65, 1.9, 1.67], [4.38, 9.43, 5.07], [4.54, 1.14, 2.1], [5.65, 1.44, 8.94], [6.39, 0.25, 8.58], [9.41, 2.9, 4.5], [9.78, 2.34, 10.3], [10.41, 6.06, 3.63], [8.9, 9.43, 5.56], [9.14, 0.1, 0.25], [8.47, 2.4, 0.26], [9.54, 10.78, 5.93], [1.92, 2.99, 6.86], [7.04, 5.82, 2.77], [2.48, 7.12, 0.58], [10.34, 5.2, 6.55], [2.64, 1.14, 4.58], [8.85, 1.15, 10.13], [2.05, 2.76, 10.63], [5.72, 4.0, 0.58], [1.09, 1.35, 2.0], [2.41, 9.68, 2.74], [5.31, 10.71, 10.55], [3.83, 7.52, 1.03], [9.18, 0.58, 1.59], [6.87, 3.52, 6.91], [4.44, 4.71, 5.71], [10.77, 2.73, 4.38], [3.45, 7.24, 4.32], [5.05, 1.18, 10.17], [2.86, 3.59, 2.1], [8.88, 0.88, 6.74], [4.03, 4.39, 8.78], [8.72, 9.39, 8.84], [10.13, 7.24, 8.71], [1.01, 9.32, 2.15], [4.97, 6.91, 0.56]], "Si": [[2.2, 3.51, 8.82], [0.4, 2.43, 0.58], [0.67, 8.02, 0.91], [5.23, 10.45, 1.4], [9.85, 3.84, 9.11], [5.68, 4.42, 2.4], [9.1, 6.55, 10.33], [9.38, 6.41, 5.12], [2.62, 10.11, 4.64], [3.43, 5.28, 4.25], [7.72, 4.93, 7.9], [8.67, 2.73, 6.32], [1.66, 7.2, 5.3], [3.97, 5.69, 7.33], [8.22, 3.12, 3.04], [7.58, 4.06, 0.29], [4.36, 5.2, 10.61], [0.46, 6.05, 7.94], [10.86, 10.83, 2.09], [6.25, 6.89, 7.64], [3.73, 3.0, 6.23], [5.32, 2.95, 7.91], [1.19, 4.57, 6.07], [6.3, 4.36, 5.25], [9.3, 9.25, 10.76], [6.06, 10.12, 4.33], [9.91, 5.33, 2.04], [7.01, 8.53, 9.35], [4.71, 2.39, 0.58], [6.56, 7.44, 1.52], [5.38, 1.57, 3.76], [3.82, 8.4, 2.67], [6.52, 7.53, 5.34], [0.83, 5.15, 0.12], [8.21, 0.29, 8.38], [1.03, 1.75, 5.57], [1.12, 3.38, 2.95], [2.7, 0.67, 2.52]]}}, "density": {"method": "It's an input.", "g_per_cm3": 2.32}, "pressure": {"method": "The static pressure at that density, in r²SCAN+rVV10 by our DFT code.", "known_error": "It was within 1.5 GPa of VASP's in 19 films. It depends on the quench, and isn't a prediction of a deposited film's stress.", "gpa": -8.2}, "thermal_conductivity": {"method": "Calculated by the harmonic theory of Allen and Feldman, in r²SCAN+rVV10 without spin, by our plane-wave PAW DFT code. That relaxed the cell's atoms again at its volume, to 0.003 eV/Å, and found its force constants by perturbation theory, at 500 eV and the k-point (¼, ¼, ¼). They were interpolated to 4×4×4 wavevectors. The long-ranged forces of the Born charges are left out in this cell, where the filled and empty levels at that k-point, which may be a defect's, lie within 0.5 eV, and the levels there are smeared by 0.05 eV. A mode's diffusivity sums its couplings to the others by the heat flux, and we gave that sum's delta function a Gaussian's standard deviation of 1.7 meV, which is four spacings of the lower half of the modes. The modes have Bose–Einstein statistics, and the structure is frozen at every temperature. Anharmonicity, the long free paths of sound waves, any electrons' heat and a film's interfaces are left out.", "known_error": "It failed its check, and can read far too low. For 17 films of silicon nitride, silicon and carbon at room temperature, it gave a median 0.7 of the measured value, and 0.4 to 1.0 for eight in ten. It told them apart no better than one constant does. Hydrogenated silicon came out at a third of the measured value, and a bulk diamond-like carbon at under a tenth. Three carbon films read 0.8 to 1.5 at room temperature, and 0.4 to 0.9 at 100 K.", "cautions": ["Some of these results are doubtful; see the notes after them."], "at_300_k_w_per_m_k": 1.05, "along_x_y_and_z_at_300_k_w_per_m_k": [1.15, 1.12, 0.87], "by_temperature_w_per_m_k": {"100 K": 0.434, "150 K": 0.681, "200 K": 0.853, "250 K": 0.968, "300 K": 1.05, "400 K": 1.14, "500 K": 1.19, "600 K": 1.22}, "notes_on_the_results": {"cautions": ["In this cell, halving or doubling the Gaussian changes the value at 100 K by 21%."]}}, "notes_on_the_results": {"remarks": ["1 of the 6 melts ended with crystallites or stacked layers, and is left out."]}, "run_times": ["r²SCAN+rVV10 relaxation, perturbation theory and Allen–Feldman sums in our DFT code (100 atoms): 543 s on 16 vCPUs (AMD EPYC)."]}